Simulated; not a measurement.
{"material": "Sc₃Si₅ on AlN(0001)", "family": "contacts to nitride semiconductors", "design": {"semiconductor": "AlN", "face": "(0001)", "contact": "Sc3Si5"}, "name": "Sc₃Si₅ on AlN(0001)", "semiconductor": "AlN", "semiconductor_face": "(0001)", "contact": "Sc3Si5", "contact_structure": "AlB₂ type with ordered vacancies", "contact_space_group": "P-62m", "spin": "none, so any magnetic order is left out", "terminating_element": null, "segregated_element": null, "method": "Periodic cells of alternating semiconductor and contact, each with two interfaces and its own orientation of the contact, which takes the strain. The learned potential PET-MAD chose each cell's endings and arrangement. Our DFT code then relaxed all but the semiconductor's middle in r²SCAN (PAW, 480 eV). A barrier joins r²SCAN's Fermi level to the bulk's HSE06 band edges through the electrostatic potential in that middle, with spin–orbit coupling in the valence edge. It is the named face's, and the interface energy is the mean of that face's and the opposite one's. The interface energy is against the bulk semiconductor and the strained contact, whose strain energy is the learned potential's, at the chemical potentials given, which are in the middle of any range that is left free, and against the pure element for any added atoms. That with no reservoir has each cell at the potentials that favour it least, of those that the two crystals allow. A relaxation has settled once its forces are under 0.12 eV/Å and the next step promises under 0.03 eV, or once they are under 0.35 eV/Å and two steps have gained under 0.03 eV.", "check_against_measurements": {"summary": "This method failed its comparison with measurements on such contacts. Against published electron barriers of 13 contacts on GaN and AlN, it was 1.16 eV off (root mean square), though studies of n-type and p-type layers differ by more than that among themselves. Within one study, the difference between two contacts was 1.00 eV off, which is worse than the 0.42 eV of predicting none. AlGaN₂, BN, most compounds and interface energies are unchecked. That comparison came before the search was made to favour stoichiometric faces, and a rerun of most of its cases was still worse than predicting none. The calculated gaps of GaN and AlN are 3.15 and 5.61 eV, against a measured 3.43 (Liu et al., MRS Proceedings) and 6.02 (Physical Review B 82, 075208, 2010). So these values are this method's, and aren't known to be a real contact's.", "properties": {}}, "notes": ["with one cell, the barrier is that of the arrangement found, and another search could give a different one", "on this polar face the barrier is rough, as the potential's slope in the semiconductor's middle is followed in a straight line to the face", "every interface is clean and at 0 K; the search lets the outer 3 to 4 Å of each crystal mix, which for a reactive metal can take up most or all of the contact, as that may be only 11 Å thick", "the search is short and can miss the lowest arrangement, and the barriers have no image lowering or band bending", "the k-mesh is shifted to leave out the zone's centre, so states at a band's very edge aren't sampled; a negative barrier means that the Fermi level lies in the band, and its size is rough", "VASP supplied the band edges' small steps from the k-mesh to the true extrema, and the spin–orbit shift", "in choosing the cells, any more or less N than a stoichiometric face has was priced at whichever end of the semiconductor's range of chemical potentials favours it least", "the search could add or remove outer atoms, so the element that meets the contact needn't be the one that usually ends this face"], "electron_barrier_eV": 2.62, "hole_barrier_eV": 2.98, "hse06_band_gap_eV": 5.61, "interface_energy_J_per_m2": 1.41, "interface_energy_with_no_reservoir_J_per_m2": 1.53, "values_are": "means over the cells", "cells_without_a_result": 0, "barrier_standard_error_eV": 0.27, "barrier_standard_error_is": "from the 0.27 eV by which such a contact's cells usually scatter", "chemical_potentials_against_the_elements_eV": {"Al": -1.63, "N": -1.63, "Sc": -0.86, "Si": -0.51}, "cells": [{"contact_face": "(0001)", "contact_strains_percent": [-1.4, -1.4], "area_angstrom2": 33.4, "formula": "Al36N36Sc12Si19", "electron_barrier_eV": 2.62, "hole_barrier_eV": 2.98, "interface_energy_J_per_m2": 1.41, "rough_electron_barrier_at_the_opposite_face_eV": 1.92, "k_mesh": [6, 6, 1], "largest_force_eV_per_angstrom": 0.104, "relaxation_settled": true, "thickest_mixed_layer_angstrom": 0.0, "contact_atoms": 31, "contact_atoms_over_3.6_angstrom_from_the_semiconductors": 24, "structure_from_the_learned_potential": {"lattice_angstrom": [[6.212, 0.0, 0.0], [-3.106, 5.38, 0.0], [1.853, -0.631, 38.58]], "species": ["Si", "Si", "Si", "Si", "Si", "Sc", "Sc", "Sc", "N", "N", "N", "N", "Al", "Al", "Al", "Al", "N", "N", "N", "N", "Al", "Al", "Al", "Al", "N", "N", "N", "N", "Al", "Al", "Al", "Al", "N", "N", "N", "N", "Al", "Al", "Al", "Al", "N", "N", "N", "N", "Al", "Al", "Al", "Al", "N", "N", "N", "N", "Al", "Al", "Al", "Al", "N", "N", "N", "N", "Al", "Al", "Al", "Al", "N", "N", "N", "N", "Al", "Al", "Al", "Al", "N", "N", "N", "N", "Al", "Al", "Al", "Al", "Si", "Si", "Si", "Si", "Sc", "Sc", "Sc", "Si", "Si", "Si", "Si", "Si", "Sc", "Sc", "Sc", "Si", "Si", "Si", "Si", "Si", "Sc", "Sc", "Sc"], "cartesian_positions_angstrom": [[-1.552, 2.7, -14.142], [1.55, 4.496, -14.074], [-0.803, 4.966, -13.988], [2.32, 2.224, -13.988], [0.033, 0.919, -13.984], [3.455, 4.19, -12.153], [3.973, 0.917, -12.148], [0.331, 3.006, -12.14], [-1.553, 2.688, -10.49], [3.151, 0.039, -10.308], [1.493, 2.708, -10.305], [3.12, 5.317, -10.303], [-0.016, 1.725, -9.663], [3.056, 1.84, -9.662], [-1.488, 4.498, -9.662], [1.553, 4.483, -9.629], [3.103, 1.81, -7.798], [-1.536, 4.475, -7.798], [-0.014, 1.781, -7.798], [1.553, 4.482, -7.764], [1.54, 2.69, -7.162], [3.111, 5.368, -7.163], [3.112, 0.009, -7.162], [4.659, 2.689, -7.159], [0.004, -0.003, -5.285], [-1.553, 2.689, -5.284], [3.105, 0.004, -5.285], [1.549, 2.686, -5.285], [1.553, 4.482, -4.67], [3.104, 1.794, -4.666], [-1.551, 4.483, -4.666], [-0.001, 1.79, -4.666], [1.553, 4.483, -2.781], [3.106, 1.793, -2.781], [-1.553, 4.483, -2.781], [0.0, 1.793, -2.781], [0.0, 0.0, -2.193], [-1.553, 2.69, -2.193], [3.106, 0.0, -2.193], [1.553, 2.69, -2.193], [0.0, 0.0, -0.294], [-1.553, 2.69, -0.294], [3.106, 0.0, -0.294], [1.553, 2.69, -0.294], [1.553, 4.483, 0.294], [3.106, 1.793, 0.294], [-1.553, 4.483, 0.294], [0.0, 1.793, 0.294], [1.553, 4.483, 2.193], [3.106, 1.793, 2.193], [-1.553, 4.483, 2.193], [0.0, 1.793, 2.193], [0.0, 0.0, 2.781], [-1.553, 2.69, 2.781], [3.106, 0.0, 2.781], [1.553, 2.69, 2.781], [-0.005, 0.0, 4.688], [-1.551, 2.69, 4.688], [3.104, -0.001, 4.684], [1.557, 2.69, 4.687], [1.547, 4.482, 5.268], [3.109, 1.79, 5.264], [-1.556, 4.486, 5.262], [0.004, 1.795, 5.263], [-1.564, 4.49, 7.173], [0.014, 1.799, 7.173], [3.119, 1.786, 7.176], [1.538, 4.482, 7.184], [-1.541, 2.695, 7.731], [6.196, 0.006, 7.736], [1.574, 2.686, 7.75], [-0.017, 5.378, 7.762], [-1.513, 2.699, 9.634], [6.16, 0.012, 9.644], [1.616, 2.673, 9.67], [-0.051, 5.365, 9.704], [0.034, 1.797, 10.229], [1.526, 4.464, 10.254], [-1.634, 4.47, 10.256], [3.184, 1.784, 10.273], [3.634, 4.158, 12.708], [0.344, 1.804, 12.73], [1.217, 4.236, 12.751], [4.142, 1.644, 12.754], [2.29, 2.281, 14.717], [-0.781, 3.664, 14.724], [5.581, 0.275, 14.803], [1.076, 4.298, 16.718], [0.307, 2.061, 16.724], [1.883, 0.279, 16.63], [3.412, 3.874, 16.718], [4.182, 1.644, 16.716], [-0.804, 3.76, 18.663], [5.606, 0.279, 18.674], [2.304, 2.175, 18.664], [1.073, 4.31, 20.622], [0.298, 2.074, 20.618], [1.842, 0.28, 20.62], [3.401, 3.863, 20.616], [4.183, 1.626, 20.624], [-0.803, 3.769, 22.569], [5.59, 0.271, 22.57], [2.317, 2.176, 22.57]]}, "structure_relaxed_in_r2scan": {"lattice_angstrom": [[6.212, 0.0, 0.0], [-3.106, 5.38, 0.0], [1.855, -0.64, 38.572]], "species": ["Si", "Si", "Si", "Si", "Si", "Sc", "Sc", "Sc", "N", "N", "N", "N", "Al", "Al", "Al", "Al", "N", "N", "N", "N", "Al", "Al", "Al", "Al", "N", "N", "N", "N", "Al", "Al", "Al", "Al", "N", "N", "N", "N", "Al", "Al", "Al", "Al", "N", "N", "N", "N", "Al", "Al", "Al", "Al", "N", "N", "N", "N", "Al", "Al", "Al", "Al", "N", "N", "N", "N", "Al", "Al", "Al", "Al", "N", "N", "N", "N", "Al", "Al", "Al", "Al", "N", "N", "N", "N", "Al", "Al", "Al", "Al", "Si", "Si", "Si", "Si", "Sc", "Sc", "Sc", "Si", "Si", "Si", "Si", "Si", "Sc", "Sc", "Sc", "Si", "Si", "Si", "Si", "Si", "Sc", "Sc", "Sc"], "cartesian_positions_angstrom": [[-1.549, 2.702, -14.108], [1.555, 4.498, -14.067], [-0.79, 4.957, -14.009], [2.328, 2.239, -14.009], [0.024, 0.909, -14.008], [3.462, 4.214, -12.181], [3.951, 0.905, -12.177], [0.359, 2.986, -12.174], [-1.554, 2.69, -10.42], [3.155, 0.046, -10.256], [1.488, 2.708, -10.254], [3.122, 5.315, -10.255], [-0.021, 1.727, -9.669], [3.058, 1.844, -9.668], [-1.485, 4.498, -9.668], [1.554, 4.483, -9.642], [3.102, 1.814, -7.77], [-1.534, 4.476, -7.77], [-0.017, 1.78, -7.77], [1.553, 4.483, -7.742], [1.538, 2.691, -7.177], [3.112, 5.366, -7.176], [3.114, 0.012, -7.176], [4.659, 2.69, -7.165], [0.005, -0.003, -5.276], [-1.553, 2.69, -5.271], [3.106, 0.006, -5.276], [1.548, 2.687, -5.276], [1.553, 4.483, -4.684], [3.103, 1.796, -4.678], [-1.55, 4.484, -4.678], [-0.001, 1.79, -4.678], [1.553, 4.483, -2.781], [3.106, 1.793, -2.781], [-1.553, 4.483, -2.781], [0.0, 1.793, -2.781], [0.0, 0.0, -2.193], [-1.553, 2.69, -2.193], [3.106, 0.0, -2.193], [1.553, 2.69, -2.193], [0.0, 0.0, -0.294], [-1.553, 2.69, -0.294], [3.106, 0.0, -0.294], [1.553, 2.69, -0.294], [1.553, 4.483, 0.294], [3.106, 1.793, 0.294], [-1.553, 4.483, 0.294], [0.0, 1.793, 0.294], [1.553, 4.483, 2.193], [3.106, 1.793, 2.193], [-1.553, 4.483, 2.193], [0.0, 1.793, 2.193], [0.0, 0.0, 2.781], [-1.553, 2.69, 2.781], [3.106, 0.0, 2.781], [1.553, 2.69, 2.781], [-0.006, 0.002, 4.68], [-1.552, 2.692, 4.679], [3.102, 0.001, 4.676], [1.556, 2.692, 4.679], [1.545, 4.484, 5.275], [3.108, 1.792, 5.273], [-1.557, 4.487, 5.27], [0.004, 1.797, 5.271], [-1.568, 4.49, 7.165], [0.012, 1.801, 7.167], [3.117, 1.788, 7.171], [1.533, 4.483, 7.177], [-1.543, 2.698, 7.752], [6.193, 0.007, 7.752], [1.573, 2.687, 7.77], [-0.022, 5.379, 7.782], [-1.514, 2.705, 9.641], [6.158, 0.015, 9.642], [1.614, 2.677, 9.674], [-0.056, 5.369, 9.702], [0.036, 1.798, 10.239], [1.52, 4.469, 10.27], [-1.638, 4.476, 10.273], [3.18, 1.783, 10.298], [3.628, 4.193, 12.695], [0.366, 1.761, 12.713], [1.223, 4.253, 12.753], [4.168, 1.611, 12.738], [2.291, 2.289, 14.711], [-0.793, 3.626, 14.72], [5.627, 0.266, 14.812], [1.081, 4.293, 16.701], [0.314, 2.059, 16.693], [1.887, 0.267, 16.623], [3.421, 3.857, 16.688], [4.189, 1.628, 16.699], [-0.815, 3.713, 18.633], [5.648, 0.272, 18.639], [2.297, 2.199, 18.631], [1.078, 4.312, 20.606], [0.305, 2.066, 20.606], [1.857, 0.269, 20.604], [3.408, 3.856, 20.604], [4.188, 1.615, 20.604], [-0.811, 3.725, 22.579], [5.63, 0.266, 22.582], [2.304, 2.195, 22.584]]}}], "notes_on_the_results": {"notes": ["the search could add or remove atoms at the chemical potentials given, as if from a reservoir, and the interface energy includes what that gained; had the two crystals been their only source, with pure elements left over, the same cells would give 1.53 J/m², or less if those elements reacted in turn"]}, "run_times": ["structure search with the learned potential PET-MAD (103 atoms): 474 s on 16 vCPUs (AMD EPYC).", "r²SCAN relaxation in our DFT code (103 atoms): 95 s on 16 vCPUs (AMD EPYC).", "r²SCAN single point in our DFT code (103 atoms): 176 s on 16 vCPUs (AMD EPYC)."]}